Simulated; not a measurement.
{"formula": "K2SrCdF6", "space_group": "P2_1/c", "property": "electric field gradients and quadrupole couplings", "method": {"name": "r²SCAN", "program": "dft", "known_error": "In our tests on 74 crystals, 83 quadrupole couplings of various elements lay typically 10% from the measured ones, and within 25% four times in five, though small ones can be far off."}, "notes": ["The gradients are for atoms at rest. Vzz is the tensor's principal value of largest size. A coupling is the size of eQVzz/h, for the isotope's tabulated quadrupole moment Q (Stone, IAEA, INDC(NDS)-0833, 2021). A site's number counts its element's sites in the structure's order.", "The remaining notes are on the crystal's structure and ground state.", "The gap of a halide in r²SCAN is typically 25 to 35% too narrow, by our tests."], "structure": {"cell": {"a": 6.199, "b": 6.395, "c": 10.738, "beta": 124.7}, "sites": [["K", "4e", 0.2673, 0.0525, 0.7503], ["Sr", "2a", 0, 0, 0], ["Cd", "2d", 0.5, 0, 0.5], ["F", "4e", 0.1569, 0.0419, 0.2601], ["F", "4e", 0.2678, 0.6988, 0.054], ["F", "4e", 0.3623, 0.215, 0.057]], "relaxed_in": "r²SCAN", "starting_structure": "a calculated one from the Alexandria database"}, "values": {"sites": {"K": {"Vzz_1e21_V_per_m2": -1.34, "asymmetry": 0.6, "Vzz_axis": "at 66° to its shortest bond (to F)", "isotope": "39K", "quadrupole_coupling_size_MHz": 1.95, "highest_NQR_line_MHz": 1.03}, "Sr": {"Vzz_1e21_V_per_m2": 1.65, "asymmetry": 0.47, "isotope": "87Sr", "quadrupole_coupling_size_MHz": 12.1, "highest_NQR_line_MHz": 1.99}, "Cd": {"Vzz_1e21_V_per_m2": 1.28, "asymmetry": 0.6}, "F1": {"Vzz_1e21_V_per_m2": 4.26, "asymmetry": 0.02}, "F2": {"Vzz_1e21_V_per_m2": 4.11, "asymmetry": 0.18}, "F3": {"Vzz_1e21_V_per_m2": 4.03, "asymmetry": 0.19}}}, "ground_state": {"method": "r²SCAN", "program": "dft", "energy_above_hull_meV_per_atom": 34, "magnetic_order": "none"}, "run_times": {"this_property": ["r²SCAN single point with electric field gradients (20 atoms, 120 k-points): 10 s on 16 vCPUs (Intel Xeon)."]}}